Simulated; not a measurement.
{"formula": "GdTe3", "space_group": "Cmcm", "property": "one free layer's structure and bands, and the energy to peel it off the crystal", "method": {"name": "r²SCAN+rVV10", "program": "dft", "known_error": "Layers with moments or a Hubbard U are all but untested against measurement, and in our tests of r²SCAN+rVV10 on others its exfoliation energies lay within the wide scatter of measurements for three crystals and 35% under the one measurement for a fourth, and of gapless layers only graphene has been compared, whose work function it put 0.3 eV too low."}, "notes": ["The layer's values leave out spin–orbit coupling.", "The free layer keeps the order of spins that it has within the crystal, and no other was tried.", "r²SCAN can give a metal moments that the real one lacks, so the layer's may be false, and so may the bands that it has with them.", "The shortest contact between the crystal's layers is Te–Te.", "The layer was relaxed with about 14 Å of vacuum between its images, keeping its symmetry, and wasn't tested for distortions or unstable vibrations. Its cell is converged to about 0.3% by its stress, with any steps made between relaxations in fixed cells.", "The space group and the ground state are the bulk crystal's, as are the sizes of the errors in the later notes, though their warnings about the method hold for the layer too."], "caution": "The crystal's structure or ground state is in some doubt; see the notes after the results.", "values": {"exfoliation_energy_meV_per_Å2": 23.0, "exfoliation_energy_meV_per_atom": 54, "layer_band_gap_eV": 0.0, "layer_states_at_fermi_level_per_eV_per_atom": 0.17, "layer_work_function_eV": 5.0, "layer_magnetic_order": "antiferromagnetic", "layer_thickness_between_outermost_nuclei_Å": 9.19, "layer_strain_when_freed_percent": 0.0, "layer_spacing_in_the_crystal_Å": 12.93, "shortest_contact_between_layers_Å": 4.32}, "structure": {"free_layer": {"layer_group_in_its_standard_setting": "pmmn", "cell": {"a": 4.368, "b": 8.586, "gamma": 90.0}, "columns": ["element", "x", "y", "height_Å", "moment_within_its_sphere_μB"], "atoms": [["Gd", 0.25, 0.375, -2.067, -7.07], ["Gd", 0.25, 0.875, -2.067, 7.07], ["Gd", 0.75, 0.125, 2.067, -7.07], ["Gd", 0.75, 0.625, 2.067, 7.07], ["Te", 0.25, 0.125, -4.593, 0.0], ["Te", 0.25, 0.625, -4.593, 0.0], ["Te", 0.75, 0.375, -4.59, 0.02], ["Te", 0.75, 0.875, -4.59, -0.02], ["Te", 0.75, 0.125, -1.153, 0.01], ["Te", 0.75, 0.625, -1.153, -0.01], ["Te", 0.25, 0.375, 1.153, 0.01], ["Te", 0.25, 0.875, 1.153, -0.01], ["Te", 0.25, 0.125, 4.59, 0.02], ["Te", 0.25, 0.625, 4.59, -0.02], ["Te", 0.75, 0.375, 4.593, 0.0], ["Te", 0.75, 0.875, 4.593, 0.0]], "relaxed_in": "r²SCAN+rVV10"}, "bulk_crystal": {"cell": {"a": 4.293, "b": 25.854, "c": 4.368}, "sites": [["Gd", "4c", 0, 0.17, 0.25], ["Te", "4c", 0, 0.2946, 0.25], ["Te", "4c", 0, 0.5725, 0.25], ["Te", "4c", 0, 0.9273, 0.25]], "relaxed_in": "r²SCAN+rVV10", "starting_structure": "a calculated one from the Open Quantum Materials Database"}}, "ground_state": {"method": "r²SCAN+rVV10", "program": "dft", "energy_above_hull_meV_per_atom": 0, "magnetic_order": "antiferromagnetic"}, "notes_on_the_results": {"notes": ["The cell given is the layer's magnetic one, with 2 times the area of its chemical cell.", "The remaining notes are on the crystal's structure and ground state.", "r²SCAN+rVV10 can choose the wrong magnetic order in a metal."]}, "run_times": {"this_property": ["r²SCAN+rVV10 single point, 7 runs (16 atoms, spin-polarised): from 29 s (91 k-points, cell with vacuum) to 2.4 min (546 k-points) on 16 vCPUs (AMD EPYC), summing to 11 min.", "r²SCAN+rVV10 relaxation in a fixed cell, 3 runs (16 atoms, 91 k-points, spin-polarised, cell with vacuum, 4 steps): 53 to 58 s each on 16 vCPUs (AMD EPYC), summing to 2.8 min.", "r²SCAN+rVV10 single point with band energies (16 atoms, 91 k-points, bands at 100 k-points, spin-polarised, cell with vacuum): 79 s on 16 vCPUs (AMD EPYC).", "Together these used 4.0 vCPU-hours."]}}